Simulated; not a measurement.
{"formula": "Cu2GaAlO4", "space_group": "P-3m1", "property": "point defect", "of": {"defect": "interstitial H"}, "method": {"name": "HSE06 supercell at one k-point, with the atoms held where r²SCAN left them after a search in PBEsol, and corrected for its size", "program": "VASP 6.6.1, with our DFT code for the band gap and the permittivities, and pydefect 0.10.1 for the correction", "known_error": "Hydrogen's levels were 0.09 eV from measured ones on average in eight semiconductors."}, "notes": ["Charges from +1 to −1 were calculated, in a supercell of 96 atoms whose images lie 10.1 Å apart. There, at one mean-value k-point, away from Γ, VASP relaxed twelve defect structures with PBEsol, and then, with r²SCAN, the best at each charge that the defect held. A relaxation stops, often at its first step in the second functional, once it is predicted to gain under 4 meV more in the first or 8 meV in the second, and that gain is counted. One that runs out of steps may have up to 50 meV left. The size correction (after Kumagai and Oba) uses a static permittivity of 6.8 to 10.7 by axis.", "Only its likeliest places were calculated, so a lower one may have been missed. Only the nearest neighbours are listed, so longer bonds may be left out.", "The remaining notes are on the crystal's structure and ground state.", "r²SCAN binds monovalent Cu in oxides too weakly against divalent Cu and the metal, by about 0.1 eV for each Cu atom in our test against measurement. So it makes Cu₂O unstable against CuO and Cu, though the real one is stable.", "r²SCAN puts Cu's and Ag's filled d levels too high, so such a compound's gap is typically 0.8 to 1.5 eV too narrow, and can close."], "caution": "Some of these results are doubtful; see the notes after them.", "values": {"host_band_gap_eV": 2.89, "stable_charges": [1, 0, -1], "transition_levels": [{"charges": "+1/0", "above_valence_band_eV": 0.73, "below_conduction_band_eV": 2.15}, {"charges": "0/-1", "above_valence_band_eV": 2.19, "below_conduction_band_eV": 0.69}]}, "structure": {"cell": {"a": 2.905, "c": 11.375}, "sites": [["Cu", "2d", "1/3", "2/3", 0.2534], ["Ga", "1a", 0, 0, 0], ["Al", "1b", 0, 0, 0.5], ["O", "2d", "1/3", "2/3", 0.0905], ["O", "2d", "1/3", "2/3", 0.4167]], "relaxed_in": "r²SCAN", "starting_structure": "a calculated one from the Open Quantum Materials Database"}, "ground_state": {"method": "r²SCAN", "program": "our DFT code", "energy_above_hull_meV_per_atom": 10, "magnetic_order": "none"}, "notes_on_the_results": {"notes": ["VASP then ran HSE06 on three of the defect's structures and on the perfect cell, with the atoms held. Those are the states that were stable in r²SCAN or might become so, and the hybrid hasn't tested any other charge. The valence-band top is the perfect cell's highest level, moved by r²SCAN's step from its k-point to the true top, and the gap of 2.9 eV is HSE06's by our DFT code.", "As the Fermi level rises through the gap, the defect's charge goes from +1 to 0, then −1. (+1/0) lies 0.73 eV above the valence-band top and 2.15 eV below the conduction-band bottom. (0/−1) lies 2.19 eV above the valence-band top and 0.69 eV below the conduction-band bottom.", "Counting from the valence-band top, the study from r²SCAN's energies, in the same gap, has (+1/0) at 1.21 eV; (0/−1) at 2.38 eV.", "At a charge of +1, it has 3 Cu at 1.69 Å. At a charge of 0, with one unpaired electron and 76% of the atoms' spin on three Cu and one H, it has 3 Cu at 1.69 Å. At a charge of −1, it has 3 Cu at 1.69 Å.", "HSE06 often makes so wide a gap too narrow, by a few tenths of an eV or, in the widest, by over 2 eV, so levels may lie further from one edge or both than is given, and one just inside the true gap may be missed."]}, "run_times": {"this_property": ["Our DFT code, r²SCAN single point (8 atoms, 128 k-points): 5 s on 4 vCPUs (AMD EPYC).", "Our DFT code, HSE06 single point with band energies (8 atoms, 128 k-points, bands at 3 k-points): 24 s on 16 vCPUs (AMD EPYC).", "Our DFT code, r²SCAN single point with band energies (8 atoms, 300 k-points, bands at 4 k-points): 7 s on 4 vCPUs (AMD EPYC).", "Our DFT code, r²SCAN DFPT Γ-point phonons, permittivity and Born charges with their ground state (8 atoms, 225 k-points, further k-points of its own for the field's response): 20 s on 16 vCPUs (AMD EPYC).", "pydefect, finite-size charge corrections, 15 runs: 2 to 3 s each on 4 vCPUs (AMD EPYC), summing to 44 s.", "Its runs, timed or not, include those on the perfect crystal, and the semilocal search for the defect's structures."]}}